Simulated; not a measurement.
{"formula": "GdScSi", "space_group": "I4/mmm", "property": "Raman spectrum", "method": {"name": "harmonic modes at Γ, from force constants by displacements in r²SCAN", "program": "The DFT code, with our own scripts for the modes and their symmetries", "known_error": "In our tests on 8 metals, half of 23 measured Raman lines were met within 2.1%, but three were 13 to 15% off."}, "notes": ["Only a few kinds of bond are examined in naming a mode's motion, so it may also stretch others.", "The lines' areas aren't calculated.", "Scattering by magnons is left out.", "The k-points can move a metal's low modes far: in our tests a denser mesh raised one by half in one metal, and made a large imaginary one real in another.", "The remaining notes are on the crystal's structure and ground state.", "r²SCAN can choose the wrong magnetic order in a metal."], "caution": "Some of these results are doubtful; see the notes after them.", "structure": {"cell": {"a": 4.225, "c": 15.597}, "sites": [["Gd", "4e", 0, 0, 0.1784], ["Sc", "4c", 0, 0.5, 0], ["Si", "4e", 0, 0, 0.3759]], "relaxed_in": "r²SCAN", "starting_structure": "a calculated one from the Materials Project"}, "values": {"lines_allowed_by_symmetry": 4, "strongest_line_cm-1": null, "strongest_line_percent_of_area": null, "strongest_line_efficiency_1e-9_per_cm_per_sr": null, "total_efficiency_1e-9_per_cm_per_sr": null, "lines": [{"frequency_cm-1": 89, "symmetry": "Eg", "kinetic_energy_and_motion": "Gd 95%"}, {"frequency_cm-1": 116, "symmetry": "A1g", "kinetic_energy_and_motion": "Gd 100%"}, {"frequency_cm-1": 226, "symmetry": "Eg", "kinetic_energy_and_motion": "Si 95%"}, {"frequency_cm-1": 282, "symmetry": "A1g", "kinetic_energy_and_motion": "Si 100%; stretches Sc–Si"}], "optical_modes_by_where_symmetry_allows_them": {"Raman": "2A1g + 2Eg", "infrared": "2A2u + 3Eu", "neither Raman nor infrared": "B2u"}}, "ground_state": {"method": "r²SCAN", "program": "dft", "energy_above_hull_meV_per_atom": 0, "magnetic_order": "ferromagnetic"}, "notes_on_the_results": {"notes": ["In r²SCAN the crystal has no gap, so any laser would be in resonance.", "A separate calculation of its harmonic spectrum, by frozen waves, found no imaginary mode at its own wavevectors."]}, "run_times": {"this_property": ["r²SCAN finite-difference Γ-point phonons with their ground state (6 atoms, 800 k-points, spin-polarised): 3.1 min on 16 vCPUs (Intel Xeon)."]}}